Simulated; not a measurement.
{"formula": "Ba3SrPtBi2", "space_group": "Immm", "property": "spin–orbit splittings at the band edges", "method": {"name": "r²SCAN with spin–orbit coupling", "program": "dft", "known_error": "In our tests on 11 semiconductors with no atom heavier than tellurium, r²SCAN's split-off energies were typically 5% under the measured ones (in Carrier and Wei, arXiv:cond-mat/0403409), while its gaps are usually too narrow, and its spin splittings have had only one test against measurement (Sakano et al., arXiv:1205.3005)."}, "notes": ["The bands, and so the gap, were made self-consistent with spin–orbit coupling, with no atom moved.", "The crystal has an inversion, which with time reversal keeps every level twofold, so no band's spins are split.", "Coordinates of k are in the reciprocal axes of the conventional cell.", "The remaining notes are on the crystal's structure and ground state.", "The ground state's two gaps alone don't show whether spin–orbit coupling has inverted the bands.", "Without spin–orbit coupling, the gap in r²SCAN+rVV10 of a compound of Pb, Bi or Po can be far wider than the real one, as it is in PbTe and Bi₂Te₃.", "With spin–orbit coupling a gap in r²SCAN+rVV10 is usually too narrow, unless the bands are inverted, so it needn't be nearer the real one than the gap without."], "caution": "Some of these results are doubtful; see the notes after them.", "structure": {"cell": {"a": 5.636, "b": 5.694, "c": 18.309}, "sites": [["Ba", "2a", 0, 0, 0], ["Ba", "4j", 0.5, 0, 0.3232], ["Sr", "2c", 0.5, 0.5, 0], ["Pt", "2d", 0.5, 0, 0.5], ["Bi", "4j", 0.5, 0, 0.1319]], "relaxed_in": "r²SCAN+rVV10", "starting_structure": "a calculated one from the Alexandria database"}, "values": {"r²SCAN_gap_without_the_coupling_eV": 0.56, "r²SCAN_gap_with_the_coupling_eV": 0.06, "valence_top_at": "zone-boundary point k = (0, 0, 1)", "conduction_bottom_at": "zone-boundary point k = (0.5, 0.5, 0.5)", "valence_spin_splitting_meV": 0, "valence_spin_splitting_coefficient_α_eV_Å": 0, "conduction_spin_splitting_meV": 0, "conduction_spin_splitting_coefficient_α_eV_Å": 0}, "ground_state": {"method": "r²SCAN+rVV10", "program": "dft", "energy_above_hull_meV_per_atom": 103, "magnetic_order": "none"}, "notes_on_the_results": {"notes": ["In so narrow a gap the coupling may have inverted the bands, which this calculation doesn't check.", "Without the coupling, neither edge is a threefold level that lies clear of the other bands, so no split-off energy is given."]}, "run_times": {"this_property": ["r²SCAN single point, 2 runs (7 atoms): 9 s (32 k-points) and 19 s (147 k-points) on 4 vCPUs (Intel Xeon).", "r²SCAN single point with band energies, 3 runs (7 atoms, 72 k-points): from 16 s (bands at 47 k-points) to 28 s (bands at 95 k-points) on 4 vCPUs (Intel Xeon), summing to 62 s.", "r²SCAN+SOC single point with band energies (7 atoms, 64 k-points, with a search for the band edges over many further k-points): 10 s on 16 vCPUs (AMD EPYC).", "Together these used 8.7 vCPU-minutes."]}}